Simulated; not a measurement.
{"formula": "ZrTiAg4", "space_group": "P4/mmm", "property": "magnetic ground state among collinear orders", "method": {"name": "r²SCAN", "program": "dft", "known_error": "On metals with no moment on V to Ni or in an f shell in our tests, it told rightly whether a magnet has a net moment or is an antiferromagnet in 4 of 7, gave moments to 7 of 18 that have no magnetic order, and made weak magnets' moments several times too large. Its competing phases and elements may have used any of our builds. Put on one zero, their energies agreed within 0.13 meV per atom in nine of ten, but about one magnetic run in fifty ended in another state."}, "notes": ["The moments are spins alone, and a site's is that within a sphere whose radius is about 0.4 of its atom's shortest bond.", "A label such as Ag2 counts that element's sites, in the structure's order.", "The polarisation is averaged over about 0.1 eV.", "r²SCAN can give a metal moments that are too large, or that the real one lacks, and can choose the wrong order."], "caution": "Some of these results are doubtful; see the notes after them.", "values": {"magnetic_order": "ferrimagnetic", "kind_of_order_is_decided_in_this_method": true, "net_moment_μB_per_formula_unit": 0.24, "magnetisation_T": 0.026, "site_moments_μB": {"Zr": -0.44, "Ti": 0.83, "Ag2": -0.04}, "spin_polarisation_at_fermi_level_percent": 15, "list_of_orders": [{"order": "the ground state's order (spins opposed in none of the Zr–Zr pairs at 3.47 Å, none of the Ti–Ti pairs at 3.47 Å and all of the Ti–Zr pairs at 5.11 Å)", "energy_meV_per_magnetic_atom": 0}, {"order": "spins opposed in none of the Zr–Zr pairs at 3.47 Å, none of the Ti–Ti pairs at 3.47 Å and half of the Ti–Zr pairs at 5.11 Å (0.3 μB on Zr)", "energy_meV_per_magnetic_atom": 9.7}, {"order": "another order (no moment on Zr)", "energy_meV_per_magnetic_atom": 23}]}, "structure": {"cell": {"a": 3.468, "c": 8.969}, "sites": [["Zr", "1a", 0, 0, 0], ["Ti", "1d", 0.5, 0.5, 0.5], ["Ag", "2g", 0, 0, 0.3386], ["Ag", "2h", 0.5, 0.5, 0.1799]], "relaxed_in": "r²SCAN", "starting_structure": "a calculated one from the Open Quantum Materials Database"}, "ground_state": {"method": "r²SCAN", "program": "dft", "energy_above_hull_meV_per_atom": 69}, "notes_on_the_results": {"notes": ["By their coarse meshes of k-points, the list's energies can be several meV off.", "In a separate calculation of its elastic constants at 0 K, a strain lowered the structure's energy, so it came out mechanically unstable. These values are for it undistorted.", "Spins are parallel out to 4.90 Å, and opposed in all of the Ti–Zr pairs at 5.11 Å and in none of the Ti–Ti pairs at 6.94 Å.", "This is the lowest state found from eight collinear starts. The list's distances and energies, per Zr or Ti atom, are from rougher runs with fewer k-points, on the structure relaxed from parallel spins. Some spins of a parallel start turned over by themselves, so there is no relaxed parallel state to compare with. The list leaves out further states, from +35 up."]}}